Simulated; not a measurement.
{"material": "amorphous Al₀.₅In₀.₅O₁.₂₉N₀.₁₄ on GaN", "family": "amorphous insulators on GaN and silicon carbide", "design": {"channel": "GaN", "host": "Al", "guest": "In", "share": 0.5, "nitrogen": 0.1}, "what": "one periodic stack of amorphous Al₀.₅In₀.₅O₁.₂₉N₀.₁₄ and GaN(0001), with two interfaces", "formula": "Al26Ga120In26H18N128O75", "method": "Quenched from the melt with the learned potential PET-MAD, and partly relaxed in r²SCAN with the channel's inner planes held. The barriers use this stack's line-up, HSE06 edges for the channel, and dielectric-dependent PBE0 edges for the vibrating glass. The channel is two mirrored halves, whose backs are capped with hydrogen and face each other across a gap.", "check_against_measurements": {"summary": "Barriers for holes were compared with 18 photoemission values from three groups, mostly of simple oxides on GaN. A change of insulator within one group's values was 0.63 eV off, against 1.03 eV for predicting no change, but among the metal oxides alone it was hardly better than predicting no change. Barriers for electrons failed the same check (1.6 eV off, no better than no change), and oxynitrides, the interface's own dipole and the other properties are unchecked.", "properties": {"barrier for holes": {"bar": "missed, with an error in a change of 0.63 eV, where 0.5 was allowed and predicting no change gives 1.03", "least_change_taken_as_resolved": "0.65 eV"}}, "failed": {"barrier for electrons": "an error in a change of 1.63 eV, against a bar of 0.50 and 1.60 for predicting no change"}}, "caveats": ["By our own rule, a cell is partly crystallised if its cations' strongest Bragg peak is over half a perfect crystal's. Glassy ones have 0.15 to 0.4 of it, and some lie between.", "The hybrid's gaps of these glasses can miss those of real films by about 2 eV either way. Silica's is 9.9 eV against a measured 8.9 (Afanas'ev and Stesmans, 2000), and MgO's barriers on GaN are 2.3 eV for holes and 0.1 for electrons, against a measured 1.2 and 2.8 (Supardan and colleagues, 2019)."], "caution": "Some of these results are doubtful; see the notes after them.", "against_photoemission": "This very pair wasn't compared. In the check's Al₂O₃ on GaN, the insulator's conduction edge over the channel's valence edge is 0.13 eV above the median of 3 series of measurements (whose values span 0.8 eV), and the barrier for holes is within 0.1 eV of the median of 2 series of measurements (whose values span 0.8 eV). In the check's Al₀.₆₄Ti₀.₃₆O₁.₆₈ on GaN, the insulator's conduction edge over the channel's valence edge is 1.55 eV above one group's measured value, and the barrier for holes is 0.66 eV above one group's measured value. Nitrogen moves the valence edge, and this design may miss by another amount.", "quench_ps": 13.8, "partly_crystallised": false, "strongest_bragg_peak_of_the_cations": 0.31, "barriers_ev": {"electrons": -0.484, "holes": 0.745}, "r2scan_gap_at_one_k_point_ev": 1.86, "largest_force_left_ev_angstrom": 0.445, "structure_from_learned_potential": {"lattice_angstrom": [[9.567, 5.524, 0.0], [-9.567, 5.524, 0.0], [0.0, 0.0, 46.684]], "sites_fractional": [["Ga", 0.999, 0.5032, 0.6024], ["Ga", 0.1671, 0.838, 0.6018], ["Ga", 0.9962, 0.9984, 0.6008], ["Ga", 0.1627, 0.335, 0.603], ["Ga", 0.3287, 0.6676, 0.603], ["Ga", 0.3306, 0.1653, 0.6037], ["Ga", 0.4983, 0.4985, 0.6005], ["Ga", 0.6648, 0.8365, 0.6024], ["Ga", 0.5039, 0.0043, 0.5992], ["Ga", 0.668, 0.3312, 0.6003], ["Ga", 0.8293, 0.6663, 0.6009], ["Ga", 0.837, 0.168, 0.5988], ["N", 0.165, 0.6696, 0.5878], ["N", 0.3341, 0.0039, 0.5875], ["N", 0.1653, 0.1694, 0.5886], ["N", 0.3301, 0.4999, 0.5887], ["N", 0.4953, 0.8317, 0.5874], ["N", 0.4977, 0.3302, 0.5882], ["N", 0.6635, 0.6671, 0.5875], ["N", 0.832, 0.9984, 0.5866], ["N", 0.6707, 0.1682, 0.586], ["N", 0.8334, 0.501, 0.5873], ["N", 0.9979, 0.8332, 0.5876], ["N", 0.0023, 0.3392, 0.5873], ["Ga", 0.1667, 0.6671, 0.5461], ["Ga", 0.3331, 0.0008, 0.5458], ["Ga", 0.1669, 0.1676, 0.5463], ["Ga", 0.3324, 0.5001, 0.5462], ["Ga", 0.4993, 0.8324, 0.5458], ["Ga", 0.4992, 0.3322, 0.5459], ["Ga", 0.6664, 0.6671, 0.5457], ["Ga", 0.8329, 0.999, 0.5452], ["Ga", 0.6671, 0.1668, 0.5447], ["Ga", 0.834, 0.5003, 0.5456], ["Ga", 0.9999, 0.8332, 0.5457], ["Ga", 0.0012, 0.3349, 0.5455], ["N", 0.0, 0.5, 0.5317], ["N", 0.1667, 0.8333, 0.5317], ["N", 0.0, 0.0, 0.5317], ["N", 0.1667, 0.3333, 0.5317], ["N", 0.3333, 0.6667, 0.5317], ["N", 0.3333, 0.1667, 0.5317], ["N", 0.5, 0.5, 0.5317], ["N", 0.6667, 0.8333, 0.5317], ["N", 0.5, 0.0, 0.5317], ["N", 0.6667, 0.3333, 0.5317], ["N", 0.8333, 0.6667, 0.5317], ["N", 0.8333, 0.1667, 0.5317], ["Ga", 0.0, 0.5, 0.4897], ["Ga", 0.1667, 0.8333, 0.4897], ["Ga", 0.0, 0.0, 0.4897], ["Ga", 0.1667, 0.3333, 0.4897], ["Ga", 0.3333, 0.6667, 0.4897], ["Ga", 0.3333, 0.1667, 0.4897], ["Ga", 0.5, 0.5, 0.4897], ["Ga", 0.6667, 0.8333, 0.4897], ["Ga", 0.5, 0.0, 0.4897], ["Ga", 0.6667, 0.3333, 0.4897], ["Ga", 0.8333, 0.6667, 0.4897], ["Ga", 0.8333, 0.1667, 0.4897], ["N", 0.1667, 0.6667, 0.476], ["N", 0.3333, 1.0, 0.476], ["N", 0.1667, 0.1667, 0.476], ["N", 0.3333, 0.5, 0.476], ["N", 0.5, 0.8333, 0.476], ["N", 0.5, 0.3333, 0.476], ["N", 0.6667, 0.6667, 0.476], ["N", 0.8333, 1.0, 0.476], ["N", 0.6667, 0.1667, 0.476], ["N", 0.8333, 0.5, 0.476], ["N", 0.0, 0.8333, 0.476], ["N", 1.0, 0.3333, 0.476], ["Ga", 0.1667, 0.6667, 0.4341], ["Ga", 0.3333, 1.0, 0.4341], ["Ga", 0.1667, 0.1667, 0.4341], ["Ga", 0.3333, 0.5, 0.4341], ["Ga", 0.5, 0.8333, 0.4341], ["Ga", 0.5, 0.3333, 0.4341], ["Ga", 0.6667, 0.6667, 0.4341], ["Ga", 0.8333, 1.0, 0.4341], ["Ga", 0.6667, 0.1667, 0.4341], ["Ga", 0.8333, 0.5, 0.4341], ["Ga", 0.0, 0.8333, 0.4341], ["Ga", 1.0, 0.3333, 0.4341], ["N", 0.0, 0.5, 0.4204], ["N", 0.1667, 0.8333, 0.4204], ["N", 0.0, 0.0, 0.4204], ["N", 0.1667, 0.3333, 0.4204], ["N", 0.3333, 0.6667, 0.4204], ["N", 0.3333, 0.1667, 0.4204], ["N", 0.5, 0.5, 0.4204], ["N", 0.6667, 0.8333, 0.4204], ["N", 0.5, 0.0, 0.4204], ["N", 0.6667, 0.3333, 0.4204], ["N", 0.8333, 0.6667, 0.4204], ["N", 0.8333, 0.1667, 0.4204], ["Ga", 0.0, 0.5, 0.3785], ["Ga", 0.1667, 0.8333, 0.3785], ["Ga", 0.0, 0.0, 0.3785], ["Ga", 0.1667, 0.3333, 0.3785], ["Ga", 0.3333, 0.6667, 0.3785], ["Ga", 0.3333, 0.1667, 0.3785], ["Ga", 0.5, 0.5, 0.3785], ["Ga", 0.6667, 0.8333, 0.3785], ["Ga", 0.5, 0.0, 0.3785], ["Ga", 0.6667, 0.3333, 0.3785], ["Ga", 0.8333, 0.6667, 0.3785], ["Ga", 0.8333, 0.1667, 0.3785], ["N", 0.1667, 0.6667, 0.3648], ["N", 0.3333, 1.0, 0.3648], ["N", 0.1667, 0.1667, 0.3648], ["N", 0.3333, 0.5, 0.3648], ["N", 0.5, 0.8333, 0.3648], ["N", 0.5, 0.3333, 0.3648], ["N", 0.6667, 0.6667, 0.3648], ["N", 0.8333, 1.0, 0.3648], ["N", 0.6667, 0.1667, 0.3648], ["N", 0.8333, 0.5, 0.3648], ["N", 0.0, 0.8333, 0.3648], ["N", 1.0, 0.3333, 0.3648], ["H", 0.3333, 1.0, 0.3429], ["H", 0.1667, 0.1667, 0.3429], ["H", 0.3333, 0.5, 0.3429], ["H", 0.5, 0.8333, 0.3429], ["H", 0.6667, 0.6667, 0.3429], ["H", 0.6667, 0.1667, 0.3429], ["H", 0.8333, 0.5, 0.3429], ["H", 0.0, 0.8333, 0.3429], ["H", 1.0, 0.3333, 0.3429], ["Ga", 0.003, 0.5037, 0.9991], ["Ga", 0.1737, 0.8328, 0.9996], ["Ga", 0.0003, 0.9933, 0.0007], ["Ga", 0.1677, 0.3306, 0.0008], ["Ga", 0.3402, 0.6617, 0.9995], ["Ga", 0.3303, 0.1624, 0.0012], ["Ga", 0.5023, 0.4929, 0.9994], ["Ga", 0.6692, 0.8308, 0.0018], ["Ga", 0.5025, 0.9929, 0.0024], ["Ga", 0.6653, 0.3309, 0.9981], ["Ga", 0.8353, 0.663, 0.0014], ["Ga", 0.8371, 0.164, 0.9988], ["N", 0.1722, 0.664, 0.0131], ["N", 0.3367, 0.9976, 0.0145], ["N", 0.1636, 0.163, 0.0142], ["N", 0.3366, 0.4952, 0.0137], ["N", 0.5015, 0.8268, 0.0151], ["N", 0.4998, 0.3283, 0.0141], ["N", 0.667, 0.6617, 0.0137], ["N", 0.8356, 0.9986, 0.014], ["N", 0.6705, 0.1653, 0.0127], ["N", 0.8341, 0.4952, 0.0134], ["N", 0.0044, 0.8285, 0.0141], ["N", 0.0017, 0.3357, 0.0127], ["Ga", 0.1674, 0.6663, 0.0552], ["Ga", 0.3334, 0.9995, 0.0559], ["Ga", 0.1663, 0.1662, 0.0559], ["Ga", 0.3342, 0.4997, 0.0554], ["Ga", 0.4998, 0.8322, 0.0563], ["Ga", 0.5005, 0.333, 0.0555], ["Ga", 0.6663, 0.6655, 0.0556], ["Ga", 0.8339, 0.0005, 0.0557], ["Ga", 0.6678, 0.1674, 0.055], ["Ga", 0.8335, 0.4988, 0.0553], ["Ga", 0.001, 0.8328, 0.0557], ["Ga", 0.0001, 0.3341, 0.0551], ["N", 0.0, 0.5, 0.0693], ["N", 0.1667, 0.8333, 0.0693], ["N", 0.0, 0.0, 0.0693], ["N", 0.1667, 0.3333, 0.0693], ["N", 0.3333, 0.6667, 0.0693], ["N", 0.3333, 0.1667, 0.0693], ["N", 0.5, 0.5, 0.0693], ["N", 0.6667, 0.8333, 0.0693], ["N", 0.5, 0.0, 0.0693], ["N", 0.6667, 0.3333, 0.0693], ["N", 0.8333, 0.6667, 0.0693], ["N", 0.8333, 0.1667, 0.0693], ["Ga", 0.0, 0.5, 0.1113], ["Ga", 0.1667, 0.8333, 0.1113], ["Ga", 0.0, 0.0, 0.1113], ["Ga", 0.1667, 0.3333, 0.1113], ["Ga", 0.3333, 0.6667, 0.1113], ["Ga", 0.3333, 0.1667, 0.1113], ["Ga", 0.5, 0.5, 0.1113], ["Ga", 0.6667, 0.8333, 0.1113], ["Ga", 0.5, 0.0, 0.1113], ["Ga", 0.6667, 0.3333, 0.1113], ["Ga", 0.8333, 0.6667, 0.1113], ["Ga", 0.8333, 0.1667, 0.1113], ["N", 0.1667, 0.6667, 0.125], ["N", 0.3333, 1.0, 0.125], ["N", 0.1667, 0.1667, 0.125], ["N", 0.3333, 0.5, 0.125], ["N", 0.5, 0.8333, 0.125], ["N", 0.5, 0.3333, 0.125], ["N", 0.6667, 0.6667, 0.125], ["N", 0.8333, 1.0, 0.125], ["N", 0.6667, 0.1667, 0.125], ["N", 0.8333, 0.5, 0.125], ["N", 0.0, 0.8333, 0.125], ["N", 1.0, 0.3333, 0.125], ["Ga", 0.1667, 0.6667, 0.1669], ["Ga", 0.3333, 1.0, 0.1669], ["Ga", 0.1667, 0.1667, 0.1669], ["Ga", 0.3333, 0.5, 0.1669], ["Ga", 0.5, 0.8333, 0.1669], ["Ga", 0.5, 0.3333, 0.1669], ["Ga", 0.6667, 0.6667, 0.1669], ["Ga", 0.8333, 1.0, 0.1669], ["Ga", 0.6667, 0.1667, 0.1669], ["Ga", 0.8333, 0.5, 0.1669], ["Ga", 0.0, 0.8333, 0.1669], ["Ga", 1.0, 0.3333, 0.1669], ["N", 0.0, 0.5, 0.1806], ["N", 0.1667, 0.8333, 0.1806], ["N", 0.0, 0.0, 0.1806], ["N", 0.1667, 0.3333, 0.1806], ["N", 0.3333, 0.6667, 0.1806], ["N", 0.3333, 0.1667, 0.1806], ["N", 0.5, 0.5, 0.1806], ["N", 0.6667, 0.8333, 0.1806], ["N", 0.5, 0.0, 0.1806], ["N", 0.6667, 0.3333, 0.1806], ["N", 0.8333, 0.6667, 0.1806], ["N", 0.8333, 0.1667, 0.1806], ["Ga", 0.0, 0.5, 0.2225], ["Ga", 0.1667, 0.8333, 0.2225], ["Ga", 0.0, 0.0, 0.2225], ["Ga", 0.1667, 0.3333, 0.2225], ["Ga", 0.3333, 0.6667, 0.2225], ["Ga", 0.3333, 0.1667, 0.2225], ["Ga", 0.5, 0.5, 0.2225], ["Ga", 0.6667, 0.8333, 0.2225], ["Ga", 0.5, 0.0, 0.2225], ["Ga", 0.6667, 0.3333, 0.2225], ["Ga", 0.8333, 0.6667, 0.2225], ["Ga", 0.8333, 0.1667, 0.2225], ["N", 0.1667, 0.6667, 0.2362], ["N", 0.3333, 1.0, 0.2362], ["N", 0.1667, 0.1667, 0.2362], ["N", 0.3333, 0.5, 0.2362], ["N", 0.5, 0.8333, 0.2362], ["N", 0.5, 0.3333, 0.2362], ["N", 0.6667, 0.6667, 0.2362], ["N", 0.8333, 1.0, 0.2362], ["N", 0.6667, 0.1667, 0.2362], ["N", 0.8333, 0.5, 0.2362], ["N", 0.0, 0.8333, 0.2362], ["N", 1.0, 0.3333, 0.2362], ["H", 0.3333, 1.0, 0.2581], ["H", 0.1667, 0.1667, 0.2581], ["H", 0.3333, 0.5, 0.2581], ["H", 0.5, 0.8333, 0.2581], ["H", 0.6667, 0.6667, 0.2581], ["H", 0.6667, 0.1667, 0.2581], ["H", 0.8333, 0.5, 0.2581], ["H", 0.0, 0.8333, 0.2581], ["H", 1.0, 0.3333, 0.2581], ["Al", 0.9282, 0.6248, 0.937], ["In", 0.6739, 0.4751, 0.6629], ["O", 0.5523, 0.8677, 0.9087], ["O", 0.3905, 0.5115, 0.7446], ["In", 0.6965, 0.1584, 0.662], ["In", 0.16, 0.9945, 0.9335], ["Al", 0.9702, 0.0806, 0.8804], ["Al", 0.2018, 0.6806, 0.9458], ["O", 0.338, 0.5011, 0.6926], ["Al", 0.5161, 0.8297, 0.9461], ["Al", 0.735, 0.6592, 0.8151], ["O", 0.7166, 0.2771, 0.6974], ["In", 0.9042, 0.4343, 0.7202], ["Al", 0.9767, 0.1397, 0.6593], ["In", 0.725, 0.4586, 0.8687], ["O", 0.026, 0.3537, 0.8068], ["O", 0.8225, 0.6509, 0.9618], ["O", 0.002, 0.009, 0.6408], ["O", 0.5185, 0.0252, 0.6384], ["O", 0.3845, 0.4416, 0.8497], ["O", 0.1561, 0.1414, 0.8039], ["In", 0.3527, 0.86, 0.6589], ["In", 0.5384, 0.1012, 0.821], ["Al", 0.6464, 0.96, 0.7735], ["Al", 0.1538, 0.4987, 0.661], ["O", 0.8599, 0.172, 0.6379], ["O", 0.6188, 0.7048, 0.698], ["O", 0.6577, 0.8445, 0.6409], ["Al", 0.6135, 0.4611, 0.9328], ["O", 0.6046, 0.2604, 0.855], ["In", 0.308, 0.8203, 0.7833], ["O", 0.0237, 0.9829, 0.8568], ["In", 0.957, 0.786, 0.8737], ["N", 0.3321, 0.0141, 0.8033], ["O", 0.0187, 0.5515, 0.9572], ["N", 0.1719, 0.8626, 0.6427], ["O", 0.0599, 0.1172, 0.9154], ["O", 0.7583, 0.5228, 0.8014], ["Al", 0.8731, 0.2638, 0.7857], ["O", 0.3124, 0.1375, 0.9626], ["In", 0.8139, 0.7146, 0.7212], ["O", 0.1316, 0.0344, 0.749], ["O", 0.811, 0.0849, 0.8781], ["O", 0.126, 0.1507, 0.683], ["O", 0.4957, 0.4889, 0.6407], ["Al", 0.1449, 0.0085, 0.6612], ["Al", 0.4735, 0.1635, 0.8833], ["O", 0.2104, 0.6635, 0.909], ["O", 0.2927, 0.5233, 0.804], ["In", 0.0191, 0.126, 0.7223], ["O", 0.8708, 0.1802, 0.9596], ["Al", 0.1357, 0.5112, 0.7852], ["N", 0.1228, 0.6604, 0.8033], ["In", 0.5035, 0.6703, 0.6595], ["O", 0.2044, 0.5922, 0.855], ["Al", 0.1358, 0.8927, 0.7302], ["O", 0.4436, 0.1494, 0.7294], ["O", 0.8608, 0.918, 0.7314], ["In", 0.8073, 0.3096, 0.9331], ["O", 0.2225, 0.6072, 0.7539], ["O", 0.7283, 0.648, 0.8538], ["O", 0.1747, 0.8287, 0.8577], ["O", 0.8553, 0.5796, 0.6947], ["O", 0.4873, 0.929, 0.6943], ["In", 0.2088, 0.0259, 0.8363], ["O", 0.9914, 0.7355, 0.7427], ["O", 0.1925, 0.8259, 0.9602], ["O", 0.6485, 0.6281, 0.9179], ["N", 0.3149, 0.6576, 0.645], ["Al", 0.5304, 0.6261, 0.7671], ["O", 0.5179, 0.9169, 0.7999], ["N", 0.6508, 0.3316, 0.9576], ["O", 0.7067, 0.2477, 0.7953], ["Al", 0.6594, 0.37, 0.7802], ["In", 0.4837, 0.1307, 0.9445], ["O", 0.6623, 0.8331, 0.962], ["In", 0.6316, 0.7339, 0.8831], ["O", 0.1778, 0.3408, 0.9605], ["Al", 0.5036, 0.5317, 0.7158], ["O", 0.496, 0.0046, 0.8657], ["Al", 0.027, 0.2233, 0.939], ["N", 0.8321, 0.0824, 0.7803], ["Al", 0.2291, 0.4912, 0.7271], ["Al", 0.5894, 0.3018, 0.7172], ["O", 0.991, 0.9715, 0.9618], ["Al", 0.3539, 0.3391, 0.8809], ["In", 0.0042, 0.6887, 0.6626], ["O", 0.5142, 0.3507, 0.9009], ["O", 0.4884, 0.3281, 0.7846], ["In", 0.1477, 0.4539, 0.888], ["O", 0.1419, 0.3375, 0.6452], ["O", 0.506, 0.9697, 0.9628], ["O", 0.0191, 0.5174, 0.6427], ["O", 0.5908, 0.7987, 0.7567], ["O", 0.4865, 0.7292, 0.8557], ["O", 0.3161, 0.4374, 0.9081], ["O", 0.7996, 0.4929, 0.9139], ["Al", 0.0985, 0.6562, 0.8416], ["O", 0.6815, 0.3225, 0.6393], ["O", 0.8379, 0.8771, 0.8952], ["In", 0.3308, 0.3247, 0.67], ["O", 0.5723, 0.6388, 0.8049], ["In", 0.9524, 0.6422, 0.7818], ["O", 0.1151, 0.2632, 0.8671], ["O", 0.3012, 0.1546, 0.6438], ["O", 0.8916, 0.7974, 0.8005], ["O", 0.3478, 0.0384, 0.9106], ["In", 0.9585, 0.996, 0.7832], ["In", 0.6765, 0.9143, 0.7138], ["N", 0.352, 0.6571, 0.9577], ["O", 0.9353, 0.5908, 0.8587], ["In", 0.3234, 0.1509, 0.7714], ["O", 0.8224, 0.6518, 0.6404], ["O", 0.1031, 0.8973, 0.6936], ["O", 0.4829, 0.4691, 0.9593], ["O", 0.1001, 0.5001, 0.6979], ["O", 0.2878, 0.8882, 0.741], ["O", 0.8532, 0.0933, 0.6898], ["O", 0.7126, 0.3929, 0.7442], ["O", 0.3298, 0.1768, 0.867], ["O", 0.6412, 0.589, 0.7453], ["O", 0.6315, 0.165, 0.9084], ["In", 0.3452, 0.7952, 0.8765], ["Al", 0.4274, 0.5933, 0.8296], ["In", 0.1792, 0.3189, 0.8243], ["In", 0.8166, 0.8191, 0.9383], ["N", 0.5218, 0.3956, 0.6958], ["Al", 0.4558, 0.9982, 0.7261], ["Al", 0.6449, 0.0348, 0.8885], ["O", 0.1045, 0.319, 0.7383], ["O", 0.005, 0.7847, 0.9179], ["Al", 0.3396, 0.4818, 0.945], ["O", 0.9947, 0.3373, 0.9169], ["O", 0.9483, 0.4312, 0.7649], ["O", 0.6122, 0.0304, 0.7421]]}, "structure_after_r2scan": {"lattice_angstrom": [[9.567, 5.524, 0.0], [-9.567, 5.524, 0.0], [0.0, 0.0, 46.684]], "sites_fractional": [["Ga", 0.0023, 0.5031, 0.6018], ["Ga", 0.1648, 0.8351, 0.6025], ["Ga", 0.9979, 0.9976, 0.5992], ["Ga", 0.1675, 0.3395, 0.6021], ["Ga", 0.3315, 0.6706, 0.6025], ["Ga", 0.3285, 0.1643, 0.6039], ["Ga", 0.4998, 0.5013, 0.5999], ["Ga", 0.6728, 0.8409, 0.6009], ["Ga", 0.5057, 0.0052, 0.6], ["Ga", 0.6692, 0.3329, 0.6006], ["Ga", 0.8325, 0.6664, 0.6012], ["Ga", 0.8401, 0.1703, 0.5989], ["N", 0.1674, 0.6711, 0.5874], ["N", 0.3342, 0.0029, 0.5883], ["N", 0.1667, 0.1703, 0.5883], ["N", 0.3343, 0.5045, 0.5875], ["N", 0.5011, 0.8349, 0.5876], ["N", 0.4973, 0.3304, 0.5887], ["N", 0.6675, 0.6691, 0.5874], ["N", 0.8362, 0.0029, 0.5857], ["N", 0.672, 0.1693, 0.5865], ["N", 0.8349, 0.5004, 0.5872], ["N", 0.9992, 0.832, 0.5869], ["N", 0.0041, 0.3393, 0.5869], ["Ga", 0.167, 0.6675, 0.5459], ["Ga", 0.3329, 0.0004, 0.5462], ["Ga", 0.1673, 0.1679, 0.5461], ["Ga", 0.3331, 0.501, 0.5458], ["Ga", 0.4996, 0.8328, 0.5459], ["Ga", 0.499, 0.3322, 0.5461], ["Ga", 0.6672, 0.6672, 0.5456], ["Ga", 0.8335, 0.0, 0.5446], ["Ga", 0.6673, 0.167, 0.5451], ["Ga", 0.8342, 0.5003, 0.5457], ["Ga", 0.0001, 0.8326, 0.5454], ["Ga", 0.0013, 0.3349, 0.5454], ["N", 0.0, 0.5, 0.5317], ["N", 0.1667, 0.8333, 0.5317], ["N", 0.0, 0.0, 0.5317], ["N", 0.1667, 0.3333, 0.5317], ["N", 0.3333, 0.6667, 0.5317], ["N", 0.3333, 0.1667, 0.5317], ["N", 0.5, 0.5, 0.5317], ["N", 0.6667, 0.8333, 0.5317], ["N", 0.5, 0.0, 0.5317], ["N", 0.6667, 0.3333, 0.5317], ["N", 0.8333, 0.6667, 0.5317], ["N", 0.8333, 0.1667, 0.5317], ["Ga", 0.0, 0.5, 0.4897], ["Ga", 0.1667, 0.8333, 0.4897], ["Ga", 0.0, 0.0, 0.4897], ["Ga", 0.1667, 0.3333, 0.4897], ["Ga", 0.3333, 0.6667, 0.4897], ["Ga", 0.3333, 0.1667, 0.4897], ["Ga", 0.5, 0.5, 0.4897], ["Ga", 0.6667, 0.8333, 0.4897], ["Ga", 0.5, 0.0, 0.4897], ["Ga", 0.6667, 0.3333, 0.4897], ["Ga", 0.8333, 0.6667, 0.4897], ["Ga", 0.8333, 0.1667, 0.4897], ["N", 0.1667, 0.6667, 0.476], ["N", 0.3333, 1.0, 0.476], ["N", 0.1667, 0.1667, 0.476], ["N", 0.3333, 0.5, 0.476], ["N", 0.5, 0.8333, 0.476], ["N", 0.5, 0.3333, 0.476], ["N", 0.6667, 0.6667, 0.476], ["N", 0.8333, 1.0, 0.476], ["N", 0.6667, 0.1667, 0.476], ["N", 0.8333, 0.5, 0.476], ["N", 0.0, 0.8333, 0.476], ["N", 1.0, 0.3333, 0.476], ["Ga", 0.1667, 0.6667, 0.4341], ["Ga", 0.3333, 1.0, 0.4341], ["Ga", 0.1667, 0.1667, 0.4341], ["Ga", 0.3333, 0.5, 0.4341], ["Ga", 0.5, 0.8333, 0.4341], ["Ga", 0.5, 0.3333, 0.4341], ["Ga", 0.6667, 0.6667, 0.4341], ["Ga", 0.8333, 1.0, 0.4341], ["Ga", 0.6667, 0.1667, 0.4341], ["Ga", 0.8333, 0.5, 0.4341], ["Ga", 0.0, 0.8333, 0.4341], ["Ga", 1.0, 0.3333, 0.4341], ["N", 0.0, 0.5, 0.4204], ["N", 0.1667, 0.8333, 0.4204], ["N", 0.0, 0.0, 0.4204], ["N", 0.1667, 0.3333, 0.4204], ["N", 0.3333, 0.6667, 0.4204], ["N", 0.3333, 0.1667, 0.4204], ["N", 0.5, 0.5, 0.4204], ["N", 0.6667, 0.8333, 0.4204], ["N", 0.5, 0.0, 0.4204], ["N", 0.6667, 0.3333, 0.4204], ["N", 0.8333, 0.6667, 0.4204], ["N", 0.8333, 0.1667, 0.4204], ["Ga", 0.0, 0.5, 0.3785], ["Ga", 0.1667, 0.8333, 0.3785], ["Ga", 0.0, 0.0, 0.3785], ["Ga", 0.1667, 0.3333, 0.3785], ["Ga", 0.3333, 0.6667, 0.3785], ["Ga", 0.3333, 0.1667, 0.3785], ["Ga", 0.5, 0.5, 0.3785], ["Ga", 0.6667, 0.8333, 0.3785], ["Ga", 0.5, 0.0, 0.3785], ["Ga", 0.6667, 0.3333, 0.3785], ["Ga", 0.8333, 0.6667, 0.3785], ["Ga", 0.8333, 0.1667, 0.3785], ["N", 0.1667, 0.6667, 0.3648], ["N", 0.3333, 1.0, 0.3648], ["N", 0.1667, 0.1667, 0.3648], ["N", 0.3333, 0.5, 0.3648], ["N", 0.5, 0.8333, 0.3648], ["N", 0.5, 0.3333, 0.3648], ["N", 0.6667, 0.6667, 0.3648], ["N", 0.8333, 1.0, 0.3648], ["N", 0.6667, 0.1667, 0.3648], ["N", 0.8333, 0.5, 0.3648], ["N", 0.0, 0.8333, 0.3648], ["N", 1.0, 0.3333, 0.3648], ["H", 0.3333, 1.0, 0.3429], ["H", 0.1667, 0.1667, 0.3429], ["H", 0.3333, 0.5, 0.3429], ["H", 0.5, 0.8333, 0.3429], ["H", 0.6667, 0.6667, 0.3429], ["H", 0.6667, 0.1667, 0.3429], ["H", 0.8333, 0.5, 0.3429], ["H", 0.0, 0.8333, 0.3429], ["H", 1.0, 0.3333, 0.3429], ["Ga", 0.0003, 0.5057, 0.999], ["Ga", 0.1715, 0.835, 0.9993], ["Ga", 0.9977, 0.9946, 0.0006], ["Ga", 0.1651, 0.3322, 0.0007], ["Ga", 0.3375, 0.6635, 0.9995], ["Ga", 0.3273, 0.1642, 0.0012], ["Ga", 0.4996, 0.4944, 0.9994], ["Ga", 0.6668, 0.8327, 0.0016], ["Ga", 0.5005, 0.9951, 0.0023], ["Ga", 0.6625, 0.3327, 0.9981], ["Ga", 0.8324, 0.6644, 0.0009], ["Ga", 0.835, 0.1659, 0.9988], ["N", 0.17, 0.6659, 0.013], ["N", 0.3348, 0.9997, 0.0144], ["N", 0.1609, 0.1646, 0.0142], ["N", 0.3343, 0.4967, 0.0136], ["N", 0.4994, 0.8288, 0.015], ["N", 0.4973, 0.3301, 0.0141], ["N", 0.6649, 0.6635, 0.0135], ["N", 0.8335, 0.0, 0.014], ["N", 0.6686, 0.1671, 0.0128], ["N", 0.832, 0.4971, 0.0133], ["N", 0.002, 0.8295, 0.0139], ["N", 0.9999, 0.3377, 0.0127], ["Ga", 0.1672, 0.6666, 0.0551], ["Ga", 0.3332, 0.9998, 0.0559], ["Ga", 0.1659, 0.1665, 0.0558], ["Ga", 0.3339, 0.4998, 0.0554], ["Ga", 0.4996, 0.8324, 0.0563], ["Ga", 0.5, 0.3331, 0.0555], ["Ga", 0.6661, 0.6658, 0.0556], ["Ga", 0.8336, 0.0006, 0.0557], ["Ga", 0.6676, 0.1676, 0.055], ["Ga", 0.8331, 0.4991, 0.0553], ["Ga", 0.0007, 0.8328, 0.0556], ["Ga", 0.9999, 0.3343, 0.0551], ["N", 0.0, 0.5, 0.0693], ["N", 0.1667, 0.8333, 0.0693], ["N", 0.0, 0.0, 0.0693], ["N", 0.1667, 0.3333, 0.0693], ["N", 0.3333, 0.6667, 0.0693], ["N", 0.3333, 0.1667, 0.0693], ["N", 0.5, 0.5, 0.0693], ["N", 0.6667, 0.8333, 0.0693], ["N", 0.5, 0.0, 0.0693], ["N", 0.6667, 0.3333, 0.0693], ["N", 0.8333, 0.6667, 0.0693], ["N", 0.8333, 0.1667, 0.0693], ["Ga", 0.0, 0.5, 0.1113], ["Ga", 0.1667, 0.8333, 0.1113], ["Ga", 0.0, 0.0, 0.1113], ["Ga", 0.1667, 0.3333, 0.1113], ["Ga", 0.3333, 0.6667, 0.1113], ["Ga", 0.3333, 0.1667, 0.1113], ["Ga", 0.5, 0.5, 0.1113], ["Ga", 0.6667, 0.8333, 0.1113], ["Ga", 0.5, 0.0, 0.1113], ["Ga", 0.6667, 0.3333, 0.1113], ["Ga", 0.8333, 0.6667, 0.1113], ["Ga", 0.8333, 0.1667, 0.1113], ["N", 0.1667, 0.6667, 0.125], ["N", 0.3333, 1.0, 0.125], ["N", 0.1667, 0.1667, 0.125], ["N", 0.3333, 0.5, 0.125], ["N", 0.5, 0.8333, 0.125], ["N", 0.5, 0.3333, 0.125], ["N", 0.6667, 0.6667, 0.125], ["N", 0.8333, 1.0, 0.125], ["N", 0.6667, 0.1667, 0.125], ["N", 0.8333, 0.5, 0.125], ["N", 0.0, 0.8333, 0.125], ["N", 1.0, 0.3333, 0.125], ["Ga", 0.1667, 0.6667, 0.1669], ["Ga", 0.3333, 1.0, 0.1669], ["Ga", 0.1667, 0.1667, 0.1669], ["Ga", 0.3333, 0.5, 0.1669], ["Ga", 0.5, 0.8333, 0.1669], ["Ga", 0.5, 0.3333, 0.1669], ["Ga", 0.6667, 0.6667, 0.1669], ["Ga", 0.8333, 1.0, 0.1669], ["Ga", 0.6667, 0.1667, 0.1669], ["Ga", 0.8333, 0.5, 0.1669], ["Ga", 0.0, 0.8333, 0.1669], ["Ga", 1.0, 0.3333, 0.1669], ["N", 0.0, 0.5, 0.1806], ["N", 0.1667, 0.8333, 0.1806], ["N", 0.0, 0.0, 0.1806], ["N", 0.1667, 0.3333, 0.1806], ["N", 0.3333, 0.6667, 0.1806], ["N", 0.3333, 0.1667, 0.1806], ["N", 0.5, 0.5, 0.1806], ["N", 0.6667, 0.8333, 0.1806], ["N", 0.5, 0.0, 0.1806], ["N", 0.6667, 0.3333, 0.1806], ["N", 0.8333, 0.6667, 0.1806], ["N", 0.8333, 0.1667, 0.1806], ["Ga", 0.0, 0.5, 0.2225], ["Ga", 0.1667, 0.8333, 0.2225], ["Ga", 0.0, 0.0, 0.2225], ["Ga", 0.1667, 0.3333, 0.2225], ["Ga", 0.3333, 0.6667, 0.2225], ["Ga", 0.3333, 0.1667, 0.2225], ["Ga", 0.5, 0.5, 0.2225], ["Ga", 0.6667, 0.8333, 0.2225], ["Ga", 0.5, 0.0, 0.2225], ["Ga", 0.6667, 0.3333, 0.2225], ["Ga", 0.8333, 0.6667, 0.2225], ["Ga", 0.8333, 0.1667, 0.2225], ["N", 0.1667, 0.6667, 0.2362], ["N", 0.3333, 1.0, 0.2362], ["N", 0.1667, 0.1667, 0.2362], ["N", 0.3333, 0.5, 0.2362], ["N", 0.5, 0.8333, 0.2362], ["N", 0.5, 0.3333, 0.2362], ["N", 0.6667, 0.6667, 0.2362], ["N", 0.8333, 1.0, 0.2362], ["N", 0.6667, 0.1667, 0.2362], ["N", 0.8333, 0.5, 0.2362], ["N", 0.0, 0.8333, 0.2362], ["N", 1.0, 0.3333, 0.2362], ["H", 0.3333, 1.0, 0.2581], ["H", 0.1667, 0.1667, 0.2581], ["H", 0.3333, 0.5, 0.2581], ["H", 0.5, 0.8333, 0.2581], ["H", 0.6667, 0.6667, 0.2581], ["H", 0.6667, 0.1667, 0.2581], ["H", 0.8333, 0.5, 0.2581], ["H", 0.0, 0.8333, 0.2581], ["H", 1.0, 0.3333, 0.2581], ["Al", 0.9236, 0.6306, 0.9367], ["In", 0.6652, 0.4777, 0.663], ["O", 0.5413, 0.8717, 0.9088], ["O", 0.3576, 0.4997, 0.7432], ["In", 0.6936, 0.1627, 0.6628], ["In", 0.152, 0.0007, 0.9331], ["Al", 0.9558, 0.0863, 0.88], ["Al", 0.1961, 0.6836, 0.9458], ["O", 0.2982, 0.4918, 0.6913], ["Al", 0.51, 0.833, 0.9461], ["Al", 0.7215, 0.666, 0.8149], ["O", 0.7054, 0.2806, 0.6983], ["In", 0.8981, 0.4255, 0.7209], ["Al", 0.9015, 0.0585, 0.6587], ["In", 0.7156, 0.4661, 0.8688], ["O", 0.0177, 0.3593, 0.8053], ["O", 0.8134, 0.6513, 0.9613], ["O", 0.9805, 0.9774, 0.6388], ["O", 0.5193, 0.0198, 0.6394], ["O", 0.3685, 0.4473, 0.85], ["O", 0.1431, 0.1506, 0.8037], ["In", 0.3426, 0.8658, 0.66], ["In", 0.528, 0.1125, 0.8217], ["Al", 0.6271, 0.9602, 0.7753], ["Al", 0.173, 0.5114, 0.6613], ["O", 0.8581, 0.1674, 0.6383], ["O", 0.5888, 0.702, 0.6978], ["O", 0.6935, 0.8621, 0.64], ["Al", 0.612, 0.4704, 0.9332], ["O", 0.5954, 0.2675, 0.8555], ["In", 0.2965, 0.8381, 0.7863], ["O", 0.013, 0.9903, 0.8568], ["In", 0.9464, 0.7931, 0.8732], ["N", 0.3231, 0.0309, 0.8041], ["O", 0.013, 0.5562, 0.9572], ["N", 0.1592, 0.8538, 0.6434], ["O", 0.0486, 0.1221, 0.915], ["O", 0.7444, 0.53, 0.8013], ["Al", 0.8573, 0.269, 0.7864], ["O", 0.3056, 0.1415, 0.9625], ["In", 0.7926, 0.7097, 0.7223], ["O", 0.113, 0.0491, 0.7485], ["O", 0.7935, 0.0835, 0.8768], ["O", 0.0714, 0.1295, 0.68], ["O", 0.4999, 0.5012, 0.6402], ["Al", 0.127, 0.9991, 0.6609], ["Al", 0.4644, 0.1681, 0.8836], ["O", 0.2013, 0.6664, 0.909], ["O", 0.2861, 0.5338, 0.8025], ["In", 0.9834, 0.1216, 0.7203], ["O", 0.8647, 0.1834, 0.9596], ["Al", 0.1239, 0.5206, 0.7849], ["N", 0.1125, 0.669, 0.8032], ["In", 0.5187, 0.6928, 0.6562], ["O", 0.1914, 0.5957, 0.8546], ["Al", 0.1194, 0.9036, 0.7312], ["O", 0.4297, 0.1596, 0.7302], ["O", 0.8332, 0.9135, 0.7313], ["In", 0.7997, 0.3145, 0.9331], ["O", 0.1966, 0.602, 0.7522], ["O", 0.7147, 0.6536, 0.8537], ["O", 0.1648, 0.8347, 0.8573], ["O", 0.8404, 0.5818, 0.6956], ["O", 0.46, 0.9264, 0.6972], ["In", 0.1986, 0.0382, 0.8368], ["O", 0.9741, 0.7499, 0.7442], ["O", 0.1878, 0.8294, 0.9599], ["O", 0.64, 0.6342, 0.9176], ["N", 0.3279, 0.6756, 0.6443], ["Al", 0.495, 0.6161, 0.7677], ["O", 0.505, 0.9246, 0.8029], ["N", 0.6447, 0.335, 0.9576], ["O", 0.6928, 0.2565, 0.7957], ["Al", 0.6448, 0.3776, 0.7801], ["In", 0.4762, 0.1337, 0.9448], ["O", 0.6567, 0.837, 0.9619], ["In", 0.6224, 0.7428, 0.8829], ["O", 0.1722, 0.3446, 0.9602], ["Al", 0.478, 0.5294, 0.7149], ["O", 0.4824, 0.0105, 0.8663], ["Al", 0.0199, 0.2297, 0.9387], ["N", 0.8153, 0.0862, 0.7802], ["Al", 0.2027, 0.4954, 0.7245], ["Al", 0.5773, 0.3098, 0.7173], ["O", 0.985, 0.9719, 0.9617], ["Al", 0.3601, 0.3535, 0.8814], ["In", 0.0025, 0.6698, 0.6648], ["O", 0.5124, 0.3612, 0.901], ["O", 0.4743, 0.3386, 0.7848], ["In", 0.139, 0.457, 0.8876], ["O", 0.1801, 0.371, 0.6415], ["O", 0.5002, 0.9728, 0.9627], ["O", 0.0293, 0.516, 0.6412], ["O", 0.5557, 0.7932, 0.7587], ["O", 0.4733, 0.7347, 0.8561], ["O", 0.3083, 0.4408, 0.908], ["O", 0.7941, 0.4993, 0.9139], ["Al", 0.0871, 0.6621, 0.8416], ["O", 0.6749, 0.3224, 0.6399], ["O", 0.8285, 0.883, 0.895], ["In", 0.3135, 0.3265, 0.6672], ["O", 0.5571, 0.6412, 0.8049], ["In", 0.9383, 0.6435, 0.7814], ["O", 0.0859, 0.2664, 0.8659], ["O", 0.285, 0.1483, 0.6443], ["O", 0.8787, 0.8053, 0.8011], ["O", 0.339, 0.0444, 0.9107], ["In", 0.9449, 0.0027, 0.7836], ["In", 0.6364, 0.9003, 0.7168], ["N", 0.3466, 0.6597, 0.9575], ["O", 0.9231, 0.5979, 0.858], ["In", 0.3086, 0.1615, 0.7714], ["O", 0.8262, 0.6443, 0.6403], ["O", 0.1037, 0.9084, 0.6945], ["O", 0.4784, 0.4735, 0.9592], ["O", 0.0932, 0.5385, 0.6949], ["O", 0.2689, 0.8998, 0.7445], ["O", 0.7927, 0.0562, 0.6885], ["O", 0.6994, 0.4032, 0.7442], ["O", 0.3226, 0.1878, 0.8678], ["O", 0.6113, 0.5901, 0.7446], ["O", 0.6222, 0.1702, 0.9085], ["In", 0.3323, 0.8003, 0.8765], ["Al", 0.4154, 0.6004, 0.8296], ["In", 0.1666, 0.3267, 0.8247], ["In", 0.8103, 0.823, 0.9378], ["N", 0.5022, 0.3966, 0.6948], ["Al", 0.4345, 0.0041, 0.7281], ["Al", 0.631, 0.038, 0.8885], ["O", 0.0412, 0.3244, 0.7294], ["O", 0.9968, 0.7901, 0.9175], ["Al", 0.3343, 0.4852, 0.9449], ["O", 0.9859, 0.3426, 0.9169], ["O", 0.9298, 0.4393, 0.7664], ["O", 0.5862, 0.0301, 0.745]]}, "definitions": "The barrier for holes is the channel's valence edge less the insulator's, and that for electrons is the insulator's conduction edge less the channel's. By our own rule, the glass's valence edge passes over one filled level for every 20 anions, which in oxides usually puts it 0.2 to 0.7 eV under the highest, and with nitrogen can put it further. Its conduction edge passes over up to as many empty levels that are spread over fewer than ten atoms.", "notes_on_the_results": {"known_limit": "Against 12 measured cases on GaN and SiC, ten of this method's conduction edges were within about 0.8 eV, as often high as low. MgO's was about 3 eV too low, and that of an oxide of Al and Ti 1.5 eV too high. So a change in the barrier for electrons between insulators was no better than predicting none. "}, "run_times": ["r²SCAN and HSE06 on the channel's crystal (4 atoms): 11 s on 16 vCPUs (Intel Xeon).", "melt, quench and vibrations of the glass with PET-MAD, 6 runs (121 atoms): 1,070 to 2,894 s each on 4 vCPUs (AMD EPYC, Intel Xeon).", "r²SCAN relaxation of the glass in the DFT code, 6 runs (121 atoms): 257 to 461 s each on 16 vCPUs (Intel Xeon).", "levels of the glass in the DFT code, once with HSE06 and twice with dielectric-dependent PBE0, 6 runs (121 atoms): 355 to 848 s each on 16 vCPUs (Intel Xeon).", "melt and quench of the insulator on the channel with PET-MAD, 10 runs (303 atoms): 591 to 1,480 s each on 16 vCPUs (AMD EPYC, Intel Xeon).", "r²SCAN relaxation of the stack in the DFT code, 10 runs (393 atoms): 342 to 1,116 s each on 16 vCPUs (Intel Xeon)."]}